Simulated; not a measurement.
{"formula": "Rh2NiAl", "space_group": "P4/mmm", "property": "altermagnetism and spin splitting", "method": {"name": "r²SCAN", "program": "dft", "known_error": "Its classing of a given order agreed with a second analysis for all 137 antiferromagnets in our tests, so it is as sure as the calculated order and structure."}, "notes": ["In the calculated order, spins are opposed in all of the Ni–Ni pairs at 2.98 Å and in none at 4.14 Å. The real crystal's pattern can be another.", "The remaining notes are on the crystal's structure and ground state.", "r²SCAN can give a metal moments that are too large, or that the real one lacks, and can choose the wrong order."], "structure": {"cell": {"a": 4.143, "c": 2.977}, "sites": [["Rh", "2e", 0, 0.5, 0.5], ["Ni", "1a", 0, 0, 0], ["Al", "1c", 0.5, 0.5, 0]], "relaxed_in": "r²SCAN", "starting_structure": "a calculated one from the Open Quantum Materials Database"}, "values": {"is_altermagnet": false, "largest_spin_moment_within_a_sphere_μB": 1.0}, "ground_state": {"method": "r²SCAN", "program": "dft", "energy_above_hull_meV_per_atom": 24, "magnetic_order": "antiferromagnetic"}, "notes_on_the_results": {"notes": ["It isn't an altermagnet, since a translation takes one spin's atoms to the other's, which makes the two spins' bands the same at every k-point. None of the orders that were searched is one."]}}